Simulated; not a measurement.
{"formula": "PdAsTe", "space_group": "P2_13", "property": "electric field gradients and quadrupole couplings", "method": {"name": "r²SCAN", "program": "dft", "known_error": "In our tests on 74 crystals, 83 quadrupole couplings of various elements lay typically 10% from the measured ones, and within 25% four times in five, though small ones can be far off."}, "notes": ["The gradients are for atoms at rest. Vzz is the tensor's principal value of largest size. A coupling is the size of eQVzz/h, for the isotope's tabulated quadrupole moment Q (Stone, IAEA, INDC(NDS)-0833, 2021).", "Spin–orbit coupling is left out, which can move the gradients at and beside Te. In our tests it moved some heavy elements' by next to nothing, and Bi's in Bi₂Se₃ by over half."], "caution": "Some of these results are doubtful; see the notes after them.", "structure": {"cell": {"a": 6.369}, "sites": [["Pd", "4a", 0.2644, 0.2644, 0.2644], ["As", "4a", 0.8695, 0.8695, 0.8695], ["Te", "4a", 0.6285, 0.6285, 0.6285]], "relaxed_in": "r²SCAN", "starting_structure": "a calculated one, made by putting other elements into a structure from the Materials Project or the Crystallography Open Database and relaxing it with the learned potential PET-OMat"}, "values": {"sites": {"Pd": {"Vzz_1e21_V_per_m2": null}, "As": {"Vzz_1e21_V_per_m2": 13.2, "asymmetry": 0.0, "Vzz_axis": "along ⟨111⟩ (towards a neighbouring Te)", "isotope": "75As", "quadrupole_coupling_size_MHz": 99.6, "highest_NQR_line_MHz": 49.8}, "Te": {"Vzz_1e21_V_per_m2": 13.2, "asymmetry": 0.0}}}, "ground_state": {"method": "r²SCAN", "program": "dft", "energy_above_hull_meV_per_atom": 33, "magnetic_order": "none"}, "notes_on_the_results": {"notes": ["In 10²¹ V/m², Vzz comes out as −1.46 (asymmetry 0.00) at Pd. That isn't given as a value, since it's what is left of large parts that cancel, on which our codes have disagreed.", "Among the atoms of As, Vzz lies along 4 different directions.", "By Löwdin's projections, As's p orbital along the axis of Vzz holds 0.97 electrons, and the two across it 1.21 each on average. These counts move charge from anions to cations, so they compare only between sites with like neighbours, and to about 0.03 electron. In our tests such counts followed large changes of a gradient, but not always those of about 10%.", "At Te, a coarser mesh of k-points may change the gradient by up to a quarter, or by 0.04 × 10²¹ V/m² where it is small."]}, "run_times": {"this_property": ["r²SCAN single point with electric field gradients, 2 runs (12 atoms): 45 s (432 k-points) and 58 s (686 k-points) on 4 vCPUs (Intel Xeon).", "r²SCAN single point (12 atoms, 432 k-points): 55 s on 4 vCPUs (Intel Xeon).", "Together these used 11 vCPU-minutes."]}}